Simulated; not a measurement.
{"formula": "Ba2SrNbO6", "space_group": "C2/m", "property": "plasma frequency and Fermi velocity", "method": {"name": "r²SCAN", "program": "The DFT code and BoltzTraP2 26.3.1", "known_error": "In our tests on 28 metals, its plasma frequencies missed the measured ones by 13% in the median and were mostly too high, most of all in the magnets Fe and FeSn, at 1.7 and 2.6 times the measured."}, "notes": ["BoltzTraP2 interpolated the bands from 6992 irreducible k-points. The sums over the Fermi surface are at 300 K, without spin–orbit coupling. The plasma frequency is Drude's, unscreened. All electrons are taken to have one mean free path λ, which isn't calculated. Correlations that make electrons heavier are left out.", "These are the figures of the magnetic order that is given, and can change much with that order.", "The remaining notes are on the crystal's structure and ground state.", "r²SCAN can give a metal moments that are too large, or that the real one lacks, and can choose the wrong order."], "caution": "The crystal's structure or ground state is in some doubt; see the notes after the results.", "structure": {"cell": {"a": 10.529, "b": 6.097, "c": 6.206, "beta": 124.59}, "sites": [["Ba", "4i", 0.2456, 0, 0.7343], ["Sr", "2a", 0, 0, 0], ["Nb", "2d", 0, 0.5, 0.5], ["O", "4i", 0.2792, 0, 0.1958], ["O", "8j", 0.0485, 0.2708, 0.3282]], "relaxed_in": "r²SCAN", "starting_structure": "a calculated one from the Alexandria database"}, "values": {"plasma_frequency_eV": 0.93, "rms_fermi_velocity_1e5_m_per_s": 0.92, "resistivity_times_mean_free_path_1e-16_ohm_m2": 57.3, "lowest_plasma_frequency_eV": 0.86, "highest_plasma_frequency_eV": 1.03, "resistivity_times_mean_free_path_along_best_axis_1e-16_ohm_m2": 48.9, "resistivity_times_mean_free_path_along_worst_axis_1e-16_ohm_m2": 68.6, "spin_polarisation_of_current_percent": -100}, "ground_state": {"method": "r²SCAN", "program": "dft", "energy_above_hull_meV_per_atom": 93, "magnetic_order": "ferromagnetic", "kind_of_order_is_decided_in_this_method": false}, "notes_on_the_results": {"notes": ["The plasma frequency is 1.03 eV at 9° from the normal to the ab plane, 0.90 along b and 0.86 at 9° from a, with a root mean square of 0.93.", "The resistivity times λ is 48.9 × 10⁻¹⁶ Ω m² at 12° from the normal to the ab plane, 57.6 along b and 68.6 at 12° from a, with a harmonic mean of 57.3.", "The mean plasma frequency is 0.01 eV for the majority spin and 0.93 eV for the minority spin, which add in squares. In these sums the two spins have 0.00 and 0.65 states per eV and atom. With one relaxation time, the current's spin polarisation is 100%, in favour of the minority spin.", "The remaining notes are on the crystal's structure and ground state.", "The magnetic order is undecided, since the lowest states are too close to rank with confidence.", "The crystal's carriers and moments are those of holes in its anions' p bands. A functional without exact exchange spreads such holes too far, and so can a hybrid on the same symmetric structure. A real crystal would probably trap them, on single anions or in bonds between two, and not be a magnetic metal."]}, "run_times": {"this_property": ["r²SCAN single point with band energies, 18 runs (10 atoms, 8×8×8 k-mesh, spin-polarised): from 27 s (bands at 150 k-points) to 46 s (bands at 874 k-points) on 16 vCPUs (AMD EPYC), summing to 10 min.", "BoltzTraP2, band interpolation and Boltzmann transport, 4 runs (10 atoms, 9 bands): from 5 s (150 irreducible k-points) to 47 s (2,552 irreducible k-points) on 4 vCPUs (AMD EPYC), summing to 65 s.", "BoltzTraP2, band interpolation and Boltzmann transport (10 atoms, 9 bands, 6,992 irreducible k-points): 4.9 min on 32 vCPUs (AMD EPYC).", "Together these used 5.4 vCPU-hours."]}}